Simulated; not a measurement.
{"material": "amorphous SiO₂/largely crystalline HfO₂ with an oxide layer of 50% Mg and 50% Sm", "family": "dipole layers between amorphous silica and largely crystalline hafnia", "design": {"dopant": "Mg", "codopant": "Sm", "share": 50}, "added_cations_1e14_per_cm2": {"Mg": 3.63, "Sm": 3.63}, "method": "Learned potentials made this structure. NEP89 quenched the two films, and PET-MAD relaxed them, and then, with every mass set to 25 u, melted the middle of the stack at 5000 K, held it at 3200 K for 4.5 ps, cooled it to 1400 K in 9 ps and then to 100 K, and relaxed it. r²SCAN in our DFT code at 500 eV (PAW, Γ point, dipole correction) then relaxed it for up to 12 steps, towards 0.12 eV/Å. Atoms tagged 0 stayed where the potentials put them, and those tagged 2 moved as one body. The undoped stacks' and crystalline oxides' values were calculated beforehand in our DFT code, with the same PAW files. A threshold shift is the vacuum step of a blank, which is the same stack with a layer of HfO₂, less this stack's. The learned potential is poor for open 4f shells, so it melted Y in place of Sm, and only the DFT relaxation tells the two apart. There Sm is trivalent, with its 4f electrons held in the core, so their levels are left out of the gap.", "check_against_measurements": "This method missed its check: for six elements, differences between mean shifts were 0.32 V off, where 0.25 was allowed and predicting no change gives 0.44. That supports a large change's direction, and not its size. The other quantities are unchecked. No measured shift was compared for Sm.", "limits": "There is no silicon channel, gate metal or fixed charge, and the layer was put at the interface by hand. The potentials have no explicit long-range electrostatics. PET-MAD's energies favour large dipoles more than r²SCAN's do, so it probably exaggerates differences between layers. The slab's free faces can set its gap. The melt's height is fixed by an assumed volume for each oxide, which the added thickness mostly repeats.", "note": "This is one small glass. Its step scatters from glass to glass by 0.6 to 1.2 V, depending on the layer, so only the mean of many is a prediction. A state's shares are as our DFT code divides it among the atoms, and another division would give other shares.", "caution": "Some of these results are doubtful; see the notes after them.", "zero_of_the_shifts": "The blank only adds HfO₂ to HfO₂, which should shift nothing, yet its vacuum step lies 0.26 ± 0.05 V from that of the stack with no layer, for an unknown cause. So the zero of these shifts is unsure by about that much, and those from the blank were mostly more negative than the measured ones.", "threshold_shift_of_all_cells_V": {"mean": -0.436, "standard_error": 0.072, "cells": 128, "mean_from_the_stack_with_no_layer": -0.172}, "r2SCAN": {"vacuum_step_hafnia_less_silica_eV": -1.544, "slab_gap_eV": 4.145, "highest_filled_state_shares": {"O": 0.94, "Si": 0.0, "Hf": 0.04, "Mg": 0.0, "Sm": 0.01}, "lowest_empty_state_shares": {"O": 0.4, "Si": 0.0, "Hf": 0.6, "Mg": 0.0, "Sm": 0.0}, "threshold_shift_V": -0.04, "largest_force_left_eV_per_angstrom": 0.374, "dopants": {"Mg": {"effective_coordination_number": 4.48, "oxygen_bond_angstrom": 2.044, "share_of_its_oxygens_on_Si": 0.53, "share_of_its_oxygens_on_Hf": 0.53}, "Sm": {"effective_coordination_number": 5.49, "oxygen_bond_angstrom": 2.331, "share_of_its_oxygens_on_Si": 0.5, "share_of_its_oxygens_on_Hf": 0.54}}, "Si_O_Si_bridges": 40, "oxygens_on_one_Si": 16, "O_O_bonds": 0}, "structure_from_the_learned_potentials": {"cell_angstrom": [10.5, 10.5, 29.0], "elements": "O O Si O O O O Si O O O Si O O O Si O Si Si O O O O O O O Si O Si Si O O O Si O O Si O Si O Si O O O O Si O O Si O Si O O O O Si O O Si O O Si Si O O Si Si O Si Si O O O Hf O Hf O Hf Hf Hf Hf Hf O O O O O Hf O O O O O O O Hf O Hf O Hf O Hf O O Hf O Hf O Hf O O O Hf O O O O Hf O O O O O Hf O Hf Hf O O O Hf O Hf O O O O Hf O Hf O O O O O Mg O O O Sm O Sm O O Sm Mg Sm O O Mg O Mg", "tags": "011101100111100111110100110110010101000001100110000011000111101100001101111222121222221211121211222122211122121111222122121211211211111122222121111111111111111111", "positions_angstrom": [[8.967, 6.445, 8.408], [0.496, 0.193, 10.555], [1.0, 3.084, 12.069], [4.973, 6.626, 10.09], [9.405, 0.626, 8.294], [2.717, 6.241, 11.451], [8.924, 5.0, 10.402], [9.169, 3.607, 6.539], [5.308, 5.463, 5.58], [7.715, 9.165, 15.606], [5.945, 0.274, 14.49], [9.402, 5.032, 11.928], [4.716, 7.532, 12.628], [7.286, 8.563, 8.171], [1.901, 3.538, 7.821], [2.027, 10.301, 11.119], [8.549, 10.38, 10.829], [2.026, 4.308, 9.243], [9.714, 10.267, 9.633], [2.719, 9.48, 9.877], [4.008, 9.13, 7.66], [3.618, 4.65, 9.315], [6.119, 5.39, 8.013], [0.86, 5.498, 9.081], [1.776, 6.7, 13.973], [8.624, 0.675, 14.022], [3.455, 10.267, 8.656], [3.805, 2.94, 13.69], [1.617, 5.946, 12.586], [6.698, 5.622, 6.461], [3.082, 10.198, 5.498], [9.903, 3.495, 12.155], [2.336, 0.606, 7.832], [8.298, 8.972, 11.784], [7.866, 4.524, 6.114], [9.721, 8.978, 12.573], [9.377, 0.523, 6.667], [7.292, 7.122, 6.105], [1.704, 3.716, 6.218], [3.676, 7.601, 5.365], [1.979, 0.696, 6.237], [2.884, 1.187, 11.119], [8.366, 5.319, 13.103], [3.804, 6.419, 7.545], [4.608, 0.813, 9.179], [4.934, 3.43, 12.635], [5.145, 0.004, 11.633], [8.884, 2.026, 6.214], [8.414, 7.812, 9.082], [9.402, 3.874, 8.124], [4.685, 5.792, 8.736], [0.396, 0.261, 6.089], [1.53, 3.44, 10.544], [5.045, 2.625, 11.229], [2.661, 4.949, 5.655], [9.754, 5.168, 9.029], [0.123, 4.007, 5.856], [0.121, 6.108, 11.979], [7.413, 10.098, 14.356], [4.88, 4.983, 12.244], [7.961, 7.81, 10.673], [7.172, 8.71, 6.538], [5.375, 5.738, 16.51], [6.256, 3.148, 13.577], [8.358, 9.813, 6.168], [4.127, 9.036, 6.044], [3.829, 6.07, 5.962], [2.122, 2.226, 5.661], [4.36, 6.393, 11.61], [4.498, 1.164, 10.79], [5.762, 9.239, 5.872], [9.769, 8.742, 9.124], [1.933, 1.927, 18.343], [0.499, 8.433, 17.785], [0.463, 10.468, 15.634], [3.914, 9.41, 22.1], [0.413, 5.528, 23.58], [2.161, 1.573, 23.204], [2.067, 0.892, 16.274], [7.41, 4.166, 22.11], [5.812, 5.842, 19.528], [2.163, 6.825, 23.208], [9.152, 5.576, 21.629], [7.414, 7.973, 23.635], [9.15, 0.325, 21.617], [0.412, 7.971, 23.631], [5.605, 2.028, 17.94], [0.412, 4.162, 22.106], [4.107, 6.946, 19.668], [9.141, 9.269, 18.077], [9.281, 4.605, 17.911], [5.665, 8.295, 21.82], [0.795, 2.732, 16.026], [2.161, 5.575, 21.625], [6.741, 5.5, 15.695], [4.011, 8.399, 18.25], [7.41, 2.72, 23.633], [7.412, 9.411, 22.101], [9.159, 3.049, 21.817], [9.112, 5.776, 19.512], [9.161, 8.295, 21.816], [0.411, 9.41, 22.102], [7.406, 0.278, 23.575], [2.325, 7.298, 17.965], [7.571, 4.194, 14.519], [0.491, 4.391, 19.917], [9.158, 1.575, 23.203], [5.66, 3.049, 21.819], [2.31, 0.398, 19.592], [5.663, 5.577, 21.627], [3.966, 1.621, 19.781], [3.847, 9.574, 19.951], [0.401, 3.353, 17.978], [7.495, 1.566, 19.569], [3.914, 0.276, 23.574], [2.164, 3.046, 21.814], [0.412, 2.719, 23.626], [9.018, 0.192, 19.474], [5.659, 0.326, 21.615], [3.912, 7.97, 23.631], [7.371, 4.442, 19.956], [2.162, 8.296, 21.816], [0.223, 6.954, 19.243], [5.664, 6.824, 23.213], [3.517, 2.527, 16.322], [3.898, 3.05, 18.314], [5.66, 1.571, 23.204], [2.332, 9.852, 17.757], [3.874, 4.42, 19.923], [0.404, 0.278, 23.573], [5.768, 0.537, 19.453], [7.478, 6.88, 19.05], [2.197, 5.824, 19.398], [2.198, 4.506, 17.841], [0.486, 9.954, 19.906], [7.346, 9.636, 20.044], [7.409, 5.529, 23.591], [9.161, 6.826, 23.212], [3.909, 2.718, 23.633], [3.912, 4.162, 22.107], [2.159, 0.323, 21.621], [5.491, 4.667, 17.83], [3.912, 5.528, 23.582], [5.603, 9.672, 17.981], [0.935, 1.68, 12.796], [9.822, 0.638, 12.449], [7.191, 9.183, 12.936], [5.429, 7.172, 17.304], [8.263, 2.921, 15.839], [4.443, 9.491, 13.29], [4.071, 5.466, 15.69], [0.638, 8.626, 14.207], [0.172, 7.696, 16.115], [2.108, 9.494, 12.509], [7.552, 3.07, 18.014], [7.286, 8.596, 17.412], [2.521, 4.174, 15.134], [9.64, 1.788, 18.214], [3.305, 0.129, 15.015], [4.698, 1.644, 14.951], [1.687, 4.31, 12.988], [9.616, 1.468, 15.541]]}, "structure_after_r2SCAN": {"cell_angstrom": [10.5, 10.5, 29.0], "elements": "O O Si O O O O Si O O O Si O O O Si O Si Si O O O O O O O Si O Si Si O O O Si O O Si O Si O Si O O O O Si O O Si O Si O O O O Si O O Si O O Si Si O O Si Si O Si Si O O O Hf O Hf O Hf Hf Hf Hf Hf O O O O O Hf O O O O O O O Hf O Hf O Hf O Hf O O Hf O Hf O Hf O O O Hf O O O O Hf O O O O O Hf O Hf Hf O O O Hf O Hf O O O O Hf O Hf O O O O O Mg O O O Sm O Sm O O Sm Mg Sm O O Mg O Mg", "tags": "011101100111100111110100110110010101000001100110000011000111101100001101111222121222221211121211222122211122121111222122121211211211111122222121111111111111111111", "positions_angstrom": [[8.967, 6.445, 8.408], [0.604, 0.242, 10.466], [1.058, 3.309, 12.159], [5.087, 6.732, 9.972], [9.405, 0.626, 8.294], [3.073, 6.351, 11.507], [9.094, 5.034, 10.486], [9.169, 3.607, 6.539], [5.308, 5.463, 5.58], [8.589, 8.937, 15.394], [6.624, 0.307, 14.753], [9.642, 5.465, 11.93], [5.123, 7.587, 12.579], [7.286, 8.563, 8.171], [1.901, 3.538, 7.821], [2.133, 10.341, 11.129], [8.645, 10.376, 10.808], [2.009, 4.318, 9.241], [9.781, 10.262, 9.598], [2.801, 9.482, 9.919], [4.008, 9.13, 7.66], [3.596, 4.688, 9.356], [6.119, 5.39, 8.013], [0.86, 5.498, 9.081], [2.022, 6.73, 14.016], [9.235, 0.513, 13.954], [3.455, 10.267, 8.656], [4.481, 3.127, 13.635], [1.935, 6.069, 12.578], [6.698, 5.622, 6.461], [3.082, 10.198, 5.498], [10.049, 3.966, 12.553], [2.336, 0.606, 7.832], [8.393, 8.948, 11.724], [7.866, 4.524, 6.114], [9.844, 8.821, 12.376], [9.377, 0.523, 6.667], [7.292, 7.122, 6.105], [1.704, 3.716, 6.218], [3.676, 7.601, 5.365], [1.979, 0.696, 6.237], [3.001, 1.23, 11.164], [8.647, 5.949, 13.066], [3.804, 6.419, 7.545], [4.608, 0.813, 9.179], [5.468, 3.543, 12.43], [5.388, 0.207, 11.635], [8.884, 2.026, 6.214], [8.414, 7.812, 9.082], [9.402, 3.874, 8.124], [4.685, 5.792, 8.736], [0.396, 0.261, 6.089], [1.429, 3.487, 10.568], [5.217, 2.728, 11.046], [2.661, 4.949, 5.655], [9.754, 5.168, 9.029], [0.123, 4.007, 5.856], [0.516, 6.295, 11.823], [7.996, 10.049, 14.386], [5.363, 5.088, 12.028], [7.934, 7.805, 10.65], [7.172, 8.71, 6.538], [6.202, 5.814, 16.338], [6.942, 3.266, 13.125], [8.358, 9.813, 6.168], [4.127, 9.036, 6.044], [3.829, 6.07, 5.962], [2.122, 2.226, 5.661], [4.704, 6.491, 11.547], [4.605, 1.258, 10.757], [5.762, 9.239, 5.872], [9.791, 8.726, 9.118], [2.713, 2.108, 18.229], [1.317, 8.615, 17.806], [1.128, 10.596, 15.557], [4.758, 9.586, 21.902], [1.257, 5.705, 23.382], [3.006, 1.75, 23.006], [2.721, 1.068, 16.169], [8.254, 4.342, 21.912], [6.667, 6.006, 19.322], [3.007, 7.002, 23.01], [9.997, 5.752, 21.43], [8.259, 8.15, 23.437], [9.994, 0.501, 21.419], [1.256, 8.148, 23.433], [6.357, 2.128, 17.663], [1.256, 4.339, 21.908], [4.967, 7.11, 19.497], [9.948, 9.5, 17.93], [10.133, 4.817, 17.676], [6.509, 8.472, 21.621], [1.546, 2.875, 15.861], [3.005, 5.751, 21.427], [7.544, 5.273, 15.628], [4.863, 8.534, 18.071], [8.254, 2.897, 23.435], [8.256, 9.588, 21.902], [10.003, 3.226, 21.618], [9.954, 5.932, 19.311], [10.006, 8.472, 21.618], [1.255, 9.587, 21.904], [8.251, 0.455, 23.376], [3.152, 7.474, 17.827], [8.296, 4.242, 14.121], [1.314, 4.56, 19.727], [10.002, 1.751, 23.004], [6.505, 3.225, 21.621], [3.159, 0.561, 19.408], [6.508, 5.754, 21.429], [4.809, 1.772, 19.604], [4.7, 9.726, 19.75], [1.201, 3.541, 17.815], [8.274, 1.75, 19.294], [4.758, 0.452, 23.375], [3.008, 3.222, 21.616], [1.257, 2.895, 23.428], [9.833, 0.422, 19.298], [6.504, 0.502, 21.417], [4.757, 8.147, 23.433], [8.223, 4.632, 19.747], [3.007, 8.472, 21.618], [1.086, 7.146, 19.232], [6.508, 7.001, 23.015], [4.222, 2.72, 16.213], [4.7, 3.194, 18.144], [6.504, 1.748, 23.005], [3.174, 10.025, 17.588], [4.671, 4.582, 19.756], [1.248, 0.454, 23.375], [6.594, 0.681, 19.222], [8.341, 7.059, 18.86], [3.04, 5.987, 19.233], [3.004, 4.7, 17.645], [1.325, 10.107, 19.709], [8.176, 9.827, 19.857], [8.253, 5.705, 23.392], [10.005, 7.002, 23.014], [4.753, 2.894, 23.435], [4.756, 4.339, 21.909], [3.003, 0.5, 21.422], [6.204, 4.787, 17.69], [4.756, 5.704, 23.384], [6.47, 9.764, 17.784], [0.873, 1.9, 12.865], [10.163, 0.424, 12.287], [7.406, 9.268, 12.968], [6.312, 7.236, 17.151], [9.117, 3.007, 15.403], [5.016, 9.562, 13.358], [4.928, 5.706, 15.445], [0.557, 8.664, 14.339], [0.74, 7.688, 16.319], [1.997, 9.649, 12.551], [8.352, 3.245, 17.615], [8.174, 8.652, 17.331], [3.187, 4.472, 15.037], [10.47, 2.029, 18.137], [3.934, 0.421, 14.853], [5.388, 1.804, 14.907], [2.026, 4.405, 12.922], [10.542, 1.718, 14.886]]}, "notes_on_the_results": {"known_limit": "Where our DFT code holds a lanthanide's 4f shell in the core, it uses pslibrary's PAW files with an added f projector. That projector was set by agreement with VASP, so a repeat in VASP isn't wholly independent. "}, "run_times": ["melt and quench of 2 cells with the learned potential PET-MAD, 64 runs (162 atoms): 2,073 to 5,385 s each on 4 vCPUs (AMD EPYC, Intel Xeon).", "r²SCAN relaxation in our DFT code, 128 runs (162 atoms): 126 to 837 s each on 16 vCPUs (AMD EPYC, Intel Xeon).", "HSE06 single point in our DFT code, 4 runs (162 atoms): 454 to 574 s each on 16 vCPUs (AMD EPYC)."]}